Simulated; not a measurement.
{"formula": "LaCe2Pd4Ge2Si2", "space_group": "Immm", "property": "plasma frequency and Fermi velocity", "method": {"name": "r²SCAN", "program": "The DFT code and BoltzTraP2 26.3.1", "known_error": "In our tests on 28 metals, its plasma frequencies missed the measured ones by 13% in the median and were mostly too high, most of all in the magnets Fe and FeSn, at 1.7 and 2.6 times the measured."}, "notes": ["BoltzTraP2 interpolated the bands from 1584 irreducible k-points. The sums over the Fermi surface are at 300 K, without spin–orbit coupling. The plasma frequency is Drude's, unscreened. All electrons are taken to have one mean free path λ, which isn't calculated. Correlations that make electrons heavier are left out.", "These are the figures of the magnetic order that is given, and can change much with that order.", "Where Ce's 4f states lie at the Fermi level, their correlation can make the real velocity and plasma frequency far lower.", "The remaining notes are on the crystal's structure and ground state.", "r²SCAN leaves the 4f electron of trivalent Ce at the Fermi level, which can make an insulator a metal. A partly filled 4f shell has several states in r²SCAN, and a calculation can end in one that is up to 0.1 eV per atom above the lowest.", "r²SCAN can give a metal moments that are too large, or that the real one lacks, and can choose the wrong order."], "caution": "The crystal's structure or ground state is in some doubt; see the notes after the results.", "structure": {"cell": {"a": 4.202, "b": 4.328, "c": 24.771}, "sites": [["La", "2a", 0, 0, 0], ["Ce", "4j", 0.5, 0, 0.3519], ["Pd", "4i", 0, 0, 0.2491], ["Pd", "4j", 0.5, 0, 0.1028], ["Ge", "4i", 0, 0, 0.4488], ["Si", "4j", 0.5, 0, 0.1996]], "relaxed_in": "r²SCAN", "starting_structure": "a calculated one from the Open Quantum Materials Database"}, "values": {"plasma_frequency_eV": 3.03, "rms_fermi_velocity_1e5_m_per_s": 3.22, "resistivity_times_mean_free_path_1e-16_ohm_m2": 19.6, "lowest_plasma_frequency_eV": 1.84, "highest_plasma_frequency_eV": 3.71, "resistivity_times_mean_free_path_along_best_axis_1e-16_ohm_m2": 12.5, "resistivity_times_mean_free_path_along_worst_axis_1e-16_ohm_m2": 52.3}, "ground_state": {"method": "r²SCAN", "program": "dft", "energy_above_hull_meV_per_atom": 4, "magnetic_order": "antiferromagnetic", "kind_of_order_is_decided_in_this_method": false}, "notes_on_the_results": {"notes": ["The plasma frequency is 3.71 eV along a, 3.23 along b and 1.84 along c, with a root mean square of 3.03. On their own k-mesh, these sums have 0.70 states per eV and atom at the Fermi level.", "The resistivity times λ is 12.5 × 10⁻¹⁶ Ω m² along a, 18.5 along b and 52.3 along c, with a harmonic mean of 19.6.", "The remaining notes are on the crystal's structure and ground state.", "The magnetic order is undecided, since the lowest states are too close to rank with confidence."]}, "run_times": {"this_property": ["r²SCAN single point with band energies, 14 runs (22 atoms, 200 k-points, spin-polarised): from 29 s (bands at 50 k-points) to 3.9 min (bands at 320 k-points) on 16 vCPUs, summing to 24 min.", "BoltzTraP2, band interpolation and Boltzmann transport, 5 runs (22 atoms): from 5 s (34 bands, 248 irreducible k-points) to 22 s (36 bands, 1,584 irreducible k-points) on 4 vCPUs (AMD EPYC), summing to 52 s.", "Together these used 6.3 vCPU-hours."]}}